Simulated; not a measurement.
{"formula": "Sc3AgO", "space_group": "I4/mcm", "property": "plasma frequency and Fermi velocity", "method": {"name": "r²SCAN", "program": "The DFT code and BoltzTraP2 26.3.1", "known_error": "In our tests on 28 metals, its plasma frequencies missed the measured ones by 13% in the median and were mostly too high, most of all in the magnets Fe and FeSn, at 1.7 and 2.6 times the measured."}, "notes": ["BoltzTraP2 interpolated the bands from 126 irreducible k-points. The sums over the Fermi surface are at 300 K, without spin–orbit coupling. The plasma frequency is Drude's, unscreened. All electrons are taken to have one mean free path λ, which isn't calculated. Correlations that make electrons heavier are left out.", "The remaining notes are on the crystal's structure and ground state.", "r²SCAN puts Cu's and Ag's filled d levels too high, so such a compound's gap is typically 0.6 to 1.1 eV too narrow, and can close."], "structure": {"cell": {"a": 6.155, "c": 8.913}, "sites": [["Sc", "4a", 0, 0, 0.25], ["Sc", "8h", 0.1998, 0.6998, 0], ["Ag", "4b", 0, 0.5, 0.25], ["O", "4c", 0, 0, 0]], "relaxed_in": "r²SCAN", "starting_structure": "a calculated one from the Open Quantum Materials Database"}, "values": {"plasma_frequency_eV": 1.75, "rms_fermi_velocity_1e5_m_per_s": 2.76, "resistivity_times_mean_free_path_1e-16_ohm_m2": 45.4, "lowest_plasma_frequency_eV": 1.55, "highest_plasma_frequency_eV": 2.1, "resistivity_times_mean_free_path_along_best_axis_1e-16_ohm_m2": 33.5, "resistivity_times_mean_free_path_along_worst_axis_1e-16_ohm_m2": 55.2}, "ground_state": {"method": "r²SCAN", "program": "dft", "energy_above_hull_meV_per_atom": 0, "magnetic_order": "none"}, "notes_on_the_results": {"notes": ["The plasma frequency is 1.55 eV in the ab plane and 2.10 along c, with a root mean square of 1.75. On their own k-mesh, these sums have 0.26 states per eV and atom at the Fermi level.", "The resistivity times λ is 55.2 × 10⁻¹⁶ Ω m² in the ab plane and 33.5 along c, with a harmonic mean of 45.4."]}, "run_times": {"this_property": ["r²SCAN single point with band energies (10 atoms, 7×7×7 k-mesh, bands at 50 k-points): 15 s on 4 vCPUs (AMD EPYC).", "r²SCAN single point with band energies, 2 runs (10 atoms, 7×7×7 k-mesh): 10 s (bands at 126 k-points) and 12 s (bands at 320 k-points) on 16 vCPUs (AMD EPYC).", "BoltzTraP2, band interpolation and Boltzmann transport, 2 runs (10 atoms, 6 bands): 4 s (50 irreducible k-points) and 4 s (126 irreducible k-points) on 4 vCPUs (AMD EPYC).", "Together these used 7.4 vCPU-minutes."]}}